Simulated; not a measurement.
{"formula": "MgPt7Ge2Bi2", "space_group": "I4/mmm", "property": "optical response and colour of a metal", "method": {"name": "r²SCAN", "program": "dft", "known_error": "In our tests on 21 metals, its reflectance near 633 nm missed the measured one by 4 percentage points in the median, but by 19 to 28 in copper, TiN and AuAl₂, and in an earlier test by 38 in VN."}, "notes": ["The spectrum is that of independent particles, without local fields or spin–orbit coupling. The free electrons' damping isn't calculated, but taken as 0.1 eV. The transitions between bands are smeared by 0.1 eV, and their lifetimes, which would smooth peaks and dips, are left out.", "A reflectance is a flat surface's at normal incidence, and the colour is that of its mirror reflection in daylight. They and ε are means over polarisations. The film is free-standing and has that mean ε, and the sunlight is AM1.5G. The sphere is far smaller than the wavelength, and a value for a range is a mean over photon energy.", "The lowest plasmon is taken as the first energy at which ε₁ rises through zero with an ε₂ under 2, or under 5 if that zero is sharp. The strongest peak of energy loss can lie far higher. Over 8 eV ε₁ often grazes zero, so the plasmon can be many eV wide, and another zero could have counted. Its energy hasn't been tested against measurement."], "structure": {"cell": {"a": 3.949, "c": 30.295}, "sites": [["Mg", "2a", 0, 0, 0], ["Pt", "2b", 0, 0, 0.5], ["Pt", "4e", 0, 0, 0.304], ["Pt", "8g", 0, 0.5, 0.0666], ["Ge", "4e", 0, 0, 0.384], ["Bi", "4e", 0, 0, 0.2104]], "relaxed_in": "r²SCAN", "starting_structure": "a calculated one from the Alexandria database"}, "values": {"unscreened_plasma_energy_of_free_electrons_eV": 4.67, "least_unscreened_plasma_energy_over_polarisations_eV": 3.1, "polarisation_of_plasmon_and_onset": "across c", "lowest_plasmon_eV": 14.21, "interband_onset_eV": null, "reflectance_percent": {"450 nm": 64, "550 nm": 61, "633 nm": 60, "650 nm": 60}, "permittivity_at_633_nm": {"ε1": -6.7, "ε2": 22}, "interband_ε2": {"0.5 eV": 108, "0.75 eV": 70, "1 eV": 45, "1.25 eV": 35, "1.5 eV": 27, "2 eV": 22, "3 eV": 12, "5 eV": 5.7}, "plasmonic_quality_−ε1/ε2_at_633_nm": 0.31, "colour_CIELAB": {"L*": 83, "a*": 0, "b*": -1, "C*": 1}, "sunlight_absorbed_by_an_opaque_piece_percent": 32, "daylight_through_a_10_nm_film_percent": 20, "width_of_hyperbolic_range_eV": 0.0, "absorption_of_a_small_sphere_in_water_um2_per_um3": {"400 to 700 nm": 14, "700 to 1350 nm": 4.1}, "mean_interband_ε2_from_800_to_2500_nm": 52}, "ground_state": {"method": "r²SCAN", "program": "dft", "energy_above_hull_meV_per_atom": 69, "magnetic_order": "none"}, "notes_on_the_results": {"notes": ["The free electrons' plasma energy is 4.67 eV (5.3 across c and 3.1 along c). The plasmon is given for light polarised across c, where the crystal conducts best. That polarisation's ε₁ first rises through zero at 8.05 eV, but with an ε₂ of 2.8 that is too damped to count as a plasmon. With such a loss a zero counts only if its width is under a fifth of its energy, and this one's width is 3.24 eV. The lowest zero that is sharp, or has little loss, is the plasmon at 14.21 eV.", "For light polarised across c, the ε₂ of the transitions between bands is already over 1 at 0.3 eV, the lowest energy that is looked at, so no onset is given. A clear window, in which it stays under 1 just above the plasmon, is looked for only where the plasmon lies under 5 eV.", "At 633 nm, by axis, ε is −9.9 + 25i across c and −0.31 + 15i along c. Depending on the polarisation, it reflects 65% across c and 49% along c, a contrast of 16 points.", "The absorption of a small sphere of it in water has no strong, clear peak between 0.5 and 5 eV, but rises to 94 μm² per μm³ by 5 eV. The sphere's plasmon needs ε₁ near −3.5 and a small ε₂.", "From 2.21 eV to 2.40 eV, ε₁ is negative for one polarisation and positive for another, and that is the widest of several such stretches. But to count as hyperbolic it has to be larger in size than ε₂ in both, and no such range is 0.05 eV wide. Within that stretch it comes nearest at 2.32 eV, where ε is −12 + 21i across c and 0.70 + 16i along c."]}, "run_times": {"this_property": ["r²SCAN single point with independent-particle optics (12 atoms, 256 k-points, 128-point k-mesh for the optics, 204 bands, k·p interpolation between the k-points): 4.8 min on 4 vCPUs (Intel Xeon)."]}}